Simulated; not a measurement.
{"formula": "ZrF4", "space_group": "P2_1/c", "property": "lattice thermal conductivity", "of": {"temperature_K": 600}, "method": {"name": "the phonons' Boltzmann equation with three-phonon, four-phonon and isotope scattering, and wave-like tunnelling between branches, on forces from r²SCAN", "program": "The DFT code, phono3py 4.13 and FourPhonon 1.3, with our own scripts for the force constants", "known_error": "In our test of r²SCAN near 300 K on 7 crystals with such strongly damped phonons, it was typically a factor of 1.4 from the measured value, and mostly too low."}, "notes": ["The conductivity is a mean over directions, for the perfect lattice as it is at 0 K, whether or not that survives to this temperature.", "The force constants were fitted to the forces in 70 randomly displaced supercells, with Born charges found by perturbation theory with r²SCAN.", "The strongest bonds set the cubic forces' share, which says little of a loosely held atom.", "The carriers' medians are weighted by the heat that each mode carries, and that of the free path needn't be the product of the other two. These medians follow whichever modes still carry the heat, so more scattering can raise them.", "Branches are counted from the lowest at each wavevector.", "The phonons' mesh has 405 wavevectors, and a listed mode's share of the heat is that of all its equivalent wavevectors together. The modes nearest Γ also stand for the longer waves that the mesh misses, so their shares, and those of the lowest frequencies, depend on the mesh.", "Tunnelling between branches is in the conductivity, and is left out of the shares of the heat and of the medians.", "The grains' walls are taken to scatter every phonon. The values by axis within one grain have the bulk crystal's tunnelling.", "An element's sites are numbered in the order in which the structure lists them.", "Wavevectors q are in the reciprocal axes of the conventional cell.", "The remaining notes are on the crystal's structure and ground state.", "The measured crystal that matches it was made under high pressure, and may be only metastable at normal pressure.", "The gap of a halide in r²SCAN is typically 25 to 35% too narrow, by our tests."], "caution": "Some of these results are doubtful; see the notes after them.", "values": {"conductivity_W_per_m_K": 2.4, "conductivity_by_axis_W_per_m_K": {"a": 2.6, "b": 2.5, "c": 2.2}, "principal_conductivities_W_per_m_K": [2.0, 2.5, 2.6], "isotopically_pure_conductivity_W_per_m_K": 2.4, "conductivity_in_100_nm_grains_W_per_m_K": 2.2, "conductivity_by_axis_within_one_100_nm_grain_W_per_m_K": {"a": 2.4, "b": 2.3, "c": 2.0}, "frequency_below_which_heat_is_carried_in_100_nm_grains_cm-1": {"50%": 72, "90%": 217}, "percent_of_heat_by_the_lowest_three_branches_in_100_nm_grains": 75, "lattice_thermal_diffusivity_mm2_per_s": 0.73, "isochoric_heat_capacity_MJ_per_m3_K": 3.27, "heat_carriers": {"median_free_path_nm": 7.9, "median_speed_km_per_s": 3.4, "median_lifetime_ps": 2.2, "percent_of_heat_capacity_that_carries_half_the_heat": 0.96}, "frequency_below_which_heat_is_carried_cm-1": {"50%": 67, "90%": 201}, "percent_of_heat_by_frequency_cm-1": {"0 to 50": 31, "50 to 100": 44, "100 to 150": 10, "150 to 200": 5, "200 to 250": 3, "250 to 300": 3, "over 300": 4}, "percent_of_heat_by_branch": {"1": 29, "2": 28, "3": 20, "4": 2, "5": 1, "6": 1, "7 to 60": 18}, "modes_that_carry_the_most_heat": [{"branch": 3, "at": "q = (0, 1/9, 0)", "equivalent_wavevectors": 2, "frequency_cm-1": 36, "speed_km_per_s": 5.4, "lifetime_ps": 9.7, "percent_of_heat": 2.4}, {"branch": 3, "at": "q = (1/9, 0, 0)", "equivalent_wavevectors": 2, "frequency_cm-1": 36, "speed_km_per_s": 5.4, "lifetime_ps": 9.2, "percent_of_heat": 2.3}, {"branch": 3, "at": "q = (1/9, 1/9, 0)", "equivalent_wavevectors": 4, "frequency_cm-1": 63, "speed_km_per_s": 6.2, "lifetime_ps": 3.0, "percent_of_heat": 1.8}, {"branch": 2, "at": "q = (0, 1/9, 1/5)", "equivalent_wavevectors": 4, "frequency_cm-1": 38, "speed_km_per_s": 4.4, "lifetime_ps": 5.2, "percent_of_heat": 1.8}, {"branch": 2, "at": "q = (0, 1/9, 0)", "equivalent_wavevectors": 2, "frequency_cm-1": 30, "speed_km_per_s": 4.5, "lifetime_ps": 10.0, "percent_of_heat": 1.7}, {"branch": 2, "at": "q = (1/9, 0, 0)", "equivalent_wavevectors": 2, "frequency_cm-1": 31, "speed_km_per_s": 4.5, "lifetime_ps": 9.3, "percent_of_heat": 1.7}, {"branch": 3, "at": "q = (0, 0, 1/5)", "equivalent_wavevectors": 2, "frequency_cm-1": 57, "speed_km_per_s": 6.4, "lifetime_ps": 3.5, "percent_of_heat": 1.7}, {"branch": 1, "at": "q = (0, 1/9, 1/5)", "equivalent_wavevectors": 4, "frequency_cm-1": 31, "speed_km_per_s": 3.9, "lifetime_ps": 6.0, "percent_of_heat": 1.6}], "heat_capacity_weighted_anharmonic_linewidth_percent_of_frequency": 6.0, "cubic_forces_at_classical_thermal_displacements_percent_of_harmonic": 21, "four_phonon_percent_of_heat_carrying_phonons_scattering": 11, "tunnelling_percent_of_conductivity": 32}, "structure": {"cell": {"a": 5.589, "b": 5.602, "c": 7.98, "beta": 105.91}, "sites": [["Zr", "4e", 0.2117, 0.1666, 0.1698], ["F", "4e", 0.0053, 0.0399, 0.7086], ["F", "4e", 0.1414, 0.6578, 0.5213], ["F", "4e", 0.3131, 0.2405, 0.4522], ["F", "4e", 0.4827, 0.0423, 0.7348]], "relaxed_in": "r²SCAN", "starting_structure": "a measured one from the Crystallography Open Database"}, "ground_state": {"method": "r²SCAN", "program": "dft", "energy_above_hull_meV_per_atom": 0, "magnetic_order": "none"}, "notes_on_the_results": {"notes": ["The direction of the lowest principal value lies 15° from the normal to a and b.", "The conductivity would be 9% higher without four-phonon scattering, and unchanged in the relaxation-time approximation.", "Our own correction for the longest sound waves, which phono3py's mesh samples poorly, gives 8% of the conductivity.", "Tunnelling isn't calculated again for the mean values without four-phonon scattering, with one isotope of each element and in grains, but is held at 0.76 W/(m K).", "By the fitted force constants, the lowest optical mode at Γ is 100 cm⁻¹, with 83% of its kinetic energy on F (33% on F1 and 19% on F4) and 17% on Zr; and the lowest mode of the waves that double the cell, at q = (0, 0, 1/2), is 41 cm⁻¹, with 51% of its kinetic energy on F (18% on F4 and 12% on F1) and 49% on Zr.", "At 600 K its phonons are strongly damped. Heat then also shifts their frequencies, which is left out, and can change the value by a third or more.", "A separate calculation of its harmonic spectrum, by frozen waves, found no imaginary mode at its own wavevectors."]}, "run_times": {"this_property": ["Drawing of randomly displaced supercells: 2 s on 4 vCPUs (Intel Xeon).", "r²SCAN single point, 62 runs: from 8 s (100 atoms, 2 k-points) to 26 s (100 atoms, 6 k-points) on 16 vCPUs (AMD EPYC), summing to 13 min.", "r²SCAN single point, 12 runs (60 atoms): from 13 s (4 k-points) to 20 s (6 k-points) on 4 vCPUs (AMD EPYC), summing to 3.4 min.", "r²SCAN DFPT permittivity and Born charges with their ground state (20 atoms, 40 k-points, further k-points of its own for the field's response): 12 s on 16 vCPUs (AMD EPYC).", "phono3py and FourPhonon, phonon Boltzmann transport with three-phonon scattering and randomly sampled four-phonon processes, after a fit of force constants to given forces (20 atoms, 405 three-phonon q-points): 9.5 min on 16 vCPUs (Intel Xeon).", "Together these used 6.4 vCPU-hours."]}}